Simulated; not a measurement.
{"formula": "CuInSeS", "space_group": "I2_12_12_1", "property": "phonon spectrum", "method": {"name": "harmonic phonons by finite displacements in r²SCAN", "program": "The DFT code for the forces and phonopy 4.13 for the interpolation, with our own scripts for the force constants and sums", "known_error": "In our tests of r²SCAN on insulators without moments, the highest optical frequency at Γ, without any longitudinal shift, was typically 1.3% from the measured one (91 crystals) and the entropy at 298 K 1.2% (62), with nine in ten within about 6 and 4%, but one soft polar mode was 30% too low."}, "notes": ["The force constants are from frozen waves at 5 distinct wavevectors, on a superlattice that is at least 11 Å across.", "The sums over the modes are given whether or not the crystal survives to each temperature, and leave out anharmonicity and thermal expansion.", "An instability between the calculated wavevectors could be missed, as could a weak one to a uniform strain.", "The Debye temperature is that of a Debye spectrum with the same mean frequency, and can lie far from the usual one, which rests on the sound waves.", "The dispersion's lines are in the reciprocal axes of the conventional cell, and run from Γ up to the wave that doubles the primitive cell. A point with * is interpolated, which is least sure for the lowest branches, and can make a real mode imaginary. Without the LO–TO splitting, its longitudinal modes may be too low at ζ = 0, and any interpolated point is less sure.", "Wavevectors q are in the reciprocal axes of the conventional cell.", "The remaining notes are on the crystal's structure and ground state.", "r²SCAN puts Cu's and Ag's filled d levels too high, so such a compound's gap is typically 0.6 to 1.1 eV too narrow, and can close."], "caution": "Some of these results are doubtful; see the notes after them.", "structure": {"cell": {"a": 5.654, "b": 5.663, "c": 11.411}, "sites": [["Cu", "4c", 0, 0.25, 0.1399], ["In", "4c", 0, 0.25, 0.6274], ["Se", "4b", 0.25, 0.464, 0], ["S", "4a", 0.2276, 0, 0.25]], "relaxed_in": "r²SCAN", "starting_structure": "a calculated one from the Materials Project"}, "values": {"has_imaginary_modes": false, "highest_frequency_cm-1": 312, "optical_frequencies_at_gamma_cm-1": [62, 67, 72, 75, 85, 86, 123, 146, 149, 163, 170, 196, 198, 206, 212, 261, 268, 283, 294, 297, 300], "frequencies_at_zone_boundary_cm-1": {"q = (1/2, 1/2, 0)": [44, 47, 50, 53, 55, 62, 77, 80, 118, 127, 131, 143, 167, 169, 198, 202, 211, 212, 266, 267, 288, 288, 298, 303], "q = (0, 0, 1)": [47, 53, 55, 59, 65, 67, 68, 72, 104, 110, 129, 154, 162, 178, 194, 210, 213, 214, 262, 276, 286, 292, 294, 310], "q = (0, 1/2, 1/2)": [51, 55, 58, 63, 70, 71, 83, 85, 112, 113, 134, 139, 168, 171, 186, 197, 216, 222, 269, 271, 279, 283, 309, 311], "q = (1/2, 0, 1/2)": [52, 54, 60, 64, 69, 70, 82, 84, 111, 117, 135, 136, 168, 172, 189, 194, 217, 221, 262, 276, 281, 288, 307, 308]}, "dispersion_cm-1": {"(ζ, 0, 0)": {"ζ = 0": [0, 0, 0, 62, 67, 72, 75, 85, 86, 123, 146, 149, 163, 170, 196, 198, 206, 212, 261, 268, 283, 294, 297, 300], "ζ = 1/4*": [35, 39, 57, 62, 64, 72, 77, 83, 83, 125, 144, 144, 166, 170, 192, 194, 212, 217, 260, 274, 281, 289, 302, 303], "ζ = 1/2*": [52, 57, 58, 60, 73, 76, 78, 78, 108, 122, 132, 138, 169, 172, 188, 195, 216, 222, 262, 276, 281, 288, 307, 308], "ζ = 3/4*": [54, 56, 57, 61, 68, 71, 71, 73, 112, 113, 128, 145, 165, 176, 191, 203, 213, 222, 263, 275, 282, 291, 302, 309], "ζ = 1": [47, 53, 55, 59, 65, 67, 68, 72, 104, 110, 129, 154, 162, 178, 194, 210, 213, 214, 262, 276, 286, 292, 294, 310]}, "(0, ζ, 0)": {"ζ = 0": [0, 0, 0, 62, 67, 72, 75, 85, 86, 123, 146, 149, 163, 170, 196, 198, 206, 212, 261, 268, 283, 294, 297, 300], "ζ = 1/4*": [33, 38, 57, 61, 65, 71, 76, 80, 89, 126, 142, 145, 164, 171, 189, 198, 212, 217, 265, 266, 281, 287, 305, 306], "ζ = 1/2*": [50, 56, 59, 60, 68, 79, 81, 83, 104, 124, 128, 142, 168, 171, 186, 197, 215, 222, 267, 272, 279, 284, 309, 311], "ζ = 3/4*": [53, 57, 57, 65, 67, 70, 71, 76, 109, 115, 125, 148, 165, 176, 190, 204, 216, 218, 265, 276, 283, 285, 304, 312], "ζ = 1": [47, 53, 55, 59, 65, 67, 68, 72, 104, 110, 129, 154, 162, 178, 194, 210, 213, 214, 262, 276, 286, 292, 294, 310]}, "(0, 0, ζ)": {"ζ = 0": [0, 0, 0, 62, 67, 72, 75, 85, 86, 123, 146, 149, 163, 170, 196, 198, 206, 212, 261, 268, 283, 294, 297, 300], "ζ = 1/4*": [14, 16, 30, 61, 67, 71, 73, 83, 83, 124, 146, 148, 163, 172, 195, 201, 207, 212, 261, 269, 283, 294, 296, 301], "ζ = 1/2*": [29, 31, 58, 59, 67, 69, 70, 77, 79, 126, 138, 151, 163, 175, 195, 206, 210, 211, 262, 273, 285, 293, 295, 305], "ζ = 3/4*": [42, 45, 55, 65, 66, 67, 71, 74, 85, 125, 128, 153, 163, 177, 194, 210, 211, 213, 262, 275, 286, 292, 294, 308], "ζ = 1": [47, 53, 55, 59, 65, 67, 68, 72, 104, 110, 129, 154, 162, 178, 194, 210, 213, 214, 262, 276, 286, 292, 294, 310]}}, "density_of_states": {"bin_width_cm-1": 20, "percent_of_modes": [0, 1, 12, 18, 4, 3, 9, 3, 8, 6, 9, 1, 0, 9, 8, 8]}, "mean_frequency_cm-1": 162, "mean_frequency_by_element_cm-1": {"Cu": 110, "In": 122, "Se": 156, "S": 259}, "debye_temperature_of_the_mean_frequency_K": 310, "widest_gap_cm-1": 37, "branch_groups": [{"branches": 12, "range_cm-1": [0, 154], "kinetic_energy_percent": {"Cu": 42, "In": 36, "Se": 16}}, {"branches": 2, "range_cm-1": [162, 178], "kinetic_energy_percent": {"Se": 68, "Cu": 30}}, {"branches": 4, "range_cm-1": [186, 223], "kinetic_energy_percent": {"Se": 66, "In": 29}}, {"branches": 6, "range_cm-1": [260, 312], "kinetic_energy_percent": {"S": 86}}], "zero_point_energy_meV_per_atom": 30.1, "vibrational_free_energy_meV_per_atom": {"50 K": 29, "100 K": 24, "200 K": 2, "298 K": -31, "600 K": -174, "1000 K": -423}, "vibrational_entropy_J_per_K_mol_atoms": {"50 K": 5.4, "100 K": 14.0, "200 K": 27.4, "298 K": 36.5, "600 K": 53.3, "1000 K": 65.9}, "isochoric_heat_capacity_J_per_K_mol_atoms": {"50 K": 8.8, "100 K": 16.1, "200 K": 21.8, "298 K": 23.4, "600 K": 24.5, "1000 K": 24.8}, "isochoric_specific_heat_at_298_K_J_per_g_K": 0.324, "mean_on_site_force_constant_N_per_m": {"Cu": 56, "In": 140, "Se": 130, "S": 136}, "rms_displacement_along_one_axis_at_298_K_Å": {"Cu": 0.134, "In": 0.107, "Se": 0.102, "S": 0.102}, "rms_displacement_along_one_axis_at_0_K_Å": {"Cu": 0.055, "In": 0.041, "Se": 0.043, "S": 0.051}, "rms_displacement_by_axis_at_298_K_Å": {"Cu": {"a": 0.134, "b": 0.137, "c": 0.131}, "In": {"a": 0.108, "b": 0.107, "c": 0.106}, "Se": {"a": 0.104, "b": 0.099, "c": 0.102}, "S": {"a": 0.1, "b": 0.102, "c": 0.103}}}, "ground_state": {"method": "r²SCAN", "program": "dft", "energy_above_hull_meV_per_atom": 5, "magnetic_order": "none"}, "notes_on_the_results": {"notes": ["With so small a gap the electrons are smeared by 0.15 eV, as a metal's are, which can put some of them across it.", "The band gap in r²SCAN is too small for Born charges, so the LO–TO splitting is left out near Γ, and the top of each band of modes may be too low. So may the highest frequency, and any gap between the bands may be too wide or not be real.", "The zone's boundary is listed only where a wave doubles the cell. The softest mode there has 52% of its kinetic energy on In, 32% on Se and 12% on Cu. In moves furthest."]}, "run_times": {"this_property": ["r²SCAN single point (8 atoms, 576 k-points): 38 s on 4 vCPUs (AMD EPYC).", "r²SCAN single point, 58 runs: from 20 s (8 atoms, 576 k-points) to 1.9 min (16 atoms, 288 k-points) on 16 vCPUs, summing to 60 min.", "phonopy, phonon spectrum and thermal properties from given force constants (8 atoms): 1 s on 4 vCPUs (Intel Xeon).", "phonopy, phonon density of states from given force constants (8 atoms): 1 s on 4 vCPUs (Intel Xeon).", "phonopy, phonon dispersion from given force constants (8 atoms): 1 s on 4 vCPUs (Intel Xeon).", "Together these used 16 vCPU-hours."]}}